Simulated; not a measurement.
{"series": "Wet etching by water, with no further water molecules: SiF₃ bound to another Si through O", "what_changes": "the group that leaves", "about": "These values are gathered from the members' own records, and the series may have further members that aren't given here. A pair of members is compared in the methods that have both. The methods disagree on it if two put it in opposite orders, each by more than any stated margin, and it's otherwise too close to tell if one is within that margin. Signs are counted likewise. A percentage is null where the mean size is within the margin. Agreement between methods doesn't show that they're right.", "quantities": [{"quantity": "the free-energy barrier at 25 °C, in kJ/mol, as the largest rise from the separate reactants, their complex or an intermediate", "methods_and_checks": ["Each cluster is a free molecule, whose name gives the bond that breaks after a dash, or as atoms 1 and 2 of its SMILES, and one step's rate isn't a film's etch rate. The functionals' values are def2-TZVPD single points by PySCF 2.15.1, in SMD water unless another continuum is named, on B3LYP-D4's structures, which a learned potential proposed, and with B3LYP-D4's vibrations. Any CCSD(T) is Psi4 1.11's DLPNO, with MP2's correction to the basis limit and ωB97M-V's solvation. The separate reactants are the cluster alone, and the etchant with its waters, each at 1 mol/L but for water, which is pure. Every method's barrier is along the path whose top is the lowest found by ωB97M-V, though it may start from a minimum beside that path, and every method's highest free energy is on that same path, which needn't be the lowest by the other methods. These calculations missed their check against measurements. ωB97M-V's barriers are 13 kJ/mol (17%) off on average for molecules in water, and order 49 of 53 clearly different pairs rightly, but its differences are about as far off as the measured ones are large. Against films' etch rates it's 27 kJ/mol (30%) off for Si, Ge and their compounds, and 44 (54%) too low for metals' oxides. It orders only 24 of 35 clear pairs of films rightly, and wrongly makes nitride faster than silica in dilute HF, and Ge slower than Si in H₂O₂."], "members": [{"member": "SiF₃–OSiH₃", "note": "Associative.", "ωB97M-V": 112.0, "PBE0-D3(BJ)": 108.1, "r²SCAN-D4": 103.1, "LC-ωPBE-D3(BJ)": 109.4, "CCSD(T)": 124.2, "ωB97M-V in C-PCM": 112.8}, {"member": "SiF₃–OSi(OH)₃", "note": "Associative.", "ωB97M-V": 115.4, "PBE0-D3(BJ)": 112.3, "r²SCAN-D4": 107.3, "LC-ωPBE-D3(BJ)": 112.6, "CCSD(T)": 128.4, "ωB97M-V in C-PCM": 116.7}], "agreement": {"margin": 4.0, "all methods": {"on_each_member's_sign": {"agree": 2, "disagree": 0}, "on_each_pair's_order": {"agree": 0, "disagree": 0, "too_close_to_tell": 1}}, "PBE0-D3(BJ) against ωB97M-V": {"on_each_member's_sign": {"agree": 2, "disagree": 0}, "on_each_pair's_order": {"agree": 0, "disagree": 0, "too_close_to_tell": 1}, "mean_difference": -3.5, "mean_absolute_difference_as_percent_of_the_mean_size": 3.1, "mean_absolute_difference_in_changes_between_members_as_percent_of_their_mean_size": null}, "r²SCAN-D4 against ωB97M-V": {"on_each_member's_sign": {"agree": 2, "disagree": 0}, "on_each_pair's_order": {"agree": 0, "disagree": 0, "too_close_to_tell": 1}, "mean_difference": -8.5, "mean_absolute_difference_as_percent_of_the_mean_size": 7.5, "mean_absolute_difference_in_changes_between_members_as_percent_of_their_mean_size": null}, "LC-ωPBE-D3(BJ) against ωB97M-V": {"on_each_member's_sign": {"agree": 2, "disagree": 0}, "on_each_pair's_order": {"agree": 0, "disagree": 0, "too_close_to_tell": 1}, "mean_difference": -2.7, "mean_absolute_difference_as_percent_of_the_mean_size": 2.4, "mean_absolute_difference_in_changes_between_members_as_percent_of_their_mean_size": null}, "CCSD(T) against ωB97M-V": {"on_each_member's_sign": {"agree": 2, "disagree": 0}, "on_each_pair's_order": {"agree": 0, "disagree": 0, "too_close_to_tell": 1}, "mean_difference": 12.6, "mean_absolute_difference_as_percent_of_the_mean_size": 11.1, "mean_absolute_difference_in_changes_between_members_as_percent_of_their_mean_size": null}, "ωB97M-V in C-PCM against ωB97M-V": {"on_each_member's_sign": {"agree": 2, "disagree": 0}, "on_each_pair's_order": {"agree": 0, "disagree": 0, "too_close_to_tell": 1}, "mean_difference": 1.05, "mean_absolute_difference_as_percent_of_the_mean_size": 0.9, "mean_absolute_difference_in_changes_between_members_as_percent_of_their_mean_size": null}}}, {"quantity": "the path's highest free energy above the separate reactants at 25 °C, in kJ/mol", "methods_and_checks": ["Each cluster is a free molecule, whose name gives the bond that breaks after a dash, or as atoms 1 and 2 of its SMILES, and one step's rate isn't a film's etch rate. The functionals' values are def2-TZVPD single points by PySCF 2.15.1, in SMD water unless another continuum is named, on B3LYP-D4's structures, which a learned potential proposed, and with B3LYP-D4's vibrations. Any CCSD(T) is Psi4 1.11's DLPNO, with MP2's correction to the basis limit and ωB97M-V's solvation. The separate reactants are the cluster alone, and the etchant with its waters, each at 1 mol/L but for water, which is pure. Every method's barrier is along the path whose top is the lowest found by ωB97M-V, though it may start from a minimum beside that path, and every method's highest free energy is on that same path, which needn't be the lowest by the other methods. These calculations missed their check against measurements. ωB97M-V's barriers are 13 kJ/mol (17%) off on average for molecules in water, and order 49 of 53 clearly different pairs rightly, but its differences are about as far off as the measured ones are large. Against films' etch rates it's 27 kJ/mol (30%) off for Si, Ge and their compounds, and 44 (54%) too low for metals' oxides. It orders only 24 of 35 clear pairs of films rightly, and wrongly makes nitride faster than silica in dilute HF, and Ge slower than Si in H₂O₂."], "members": [{"member": "SiF₃–OSiH₃", "ωB97M-V": 112.0, "PBE0-D3(BJ)": 108.1, "r²SCAN-D4": 103.1, "LC-ωPBE-D3(BJ)": 109.4, "CCSD(T)": 124.2, "ωB97M-V in C-PCM": 112.8}, {"member": "SiF₃–OSi(OH)₃", "ωB97M-V": 115.4, "PBE0-D3(BJ)": 112.3, "r²SCAN-D4": 107.3, "LC-ωPBE-D3(BJ)": 112.6, "CCSD(T)": 128.4, "ωB97M-V in C-PCM": 116.7}], "agreement": {"margin": 4.0, "all methods": {"on_each_member's_sign": {"agree": 2, "disagree": 0}, "on_each_pair's_order": {"agree": 0, "disagree": 0, "too_close_to_tell": 1}}, "PBE0-D3(BJ) against ωB97M-V": {"on_each_member's_sign": {"agree": 2, "disagree": 0}, "on_each_pair's_order": {"agree": 0, "disagree": 0, "too_close_to_tell": 1}, "mean_difference": -3.5, "mean_absolute_difference_as_percent_of_the_mean_size": 3.1, "mean_absolute_difference_in_changes_between_members_as_percent_of_their_mean_size": null}, "r²SCAN-D4 against ωB97M-V": {"on_each_member's_sign": {"agree": 2, "disagree": 0}, "on_each_pair's_order": {"agree": 0, "disagree": 0, "too_close_to_tell": 1}, "mean_difference": -8.5, "mean_absolute_difference_as_percent_of_the_mean_size": 7.5, "mean_absolute_difference_in_changes_between_members_as_percent_of_their_mean_size": null}, "LC-ωPBE-D3(BJ) against ωB97M-V": {"on_each_member's_sign": {"agree": 2, "disagree": 0}, "on_each_pair's_order": {"agree": 0, "disagree": 0, "too_close_to_tell": 1}, "mean_difference": -2.7, "mean_absolute_difference_as_percent_of_the_mean_size": 2.4, "mean_absolute_difference_in_changes_between_members_as_percent_of_their_mean_size": null}, "CCSD(T) against ωB97M-V": {"on_each_member's_sign": {"agree": 2, "disagree": 0}, "on_each_pair's_order": {"agree": 0, "disagree": 0, "too_close_to_tell": 1}, "mean_difference": 12.6, "mean_absolute_difference_as_percent_of_the_mean_size": 11.1, "mean_absolute_difference_in_changes_between_members_as_percent_of_their_mean_size": null}, "ωB97M-V in C-PCM against ωB97M-V": {"on_each_member's_sign": {"agree": 2, "disagree": 0}, "on_each_pair's_order": {"agree": 0, "disagree": 0, "too_close_to_tell": 1}, "mean_difference": 1.05, "mean_absolute_difference_as_percent_of_the_mean_size": 0.9, "mean_absolute_difference_in_changes_between_members_as_percent_of_their_mean_size": null}}}, {"quantity": "the free energy of the whole reaction with the neutral reagent, between separate molecules with no explicit water at 25 °C, in kJ/mol", "methods_and_checks": ["Each cluster is a free molecule, whose name gives the bond that breaks after a dash, or as atoms 1 and 2 of its SMILES, and one step's rate isn't a film's etch rate. The functionals' values are def2-TZVPD single points by PySCF 2.15.1, in SMD water unless another continuum is named, on B3LYP-D4's structures, which a learned potential proposed, and with B3LYP-D4's vibrations. Any CCSD(T) is Psi4 1.11's DLPNO, with MP2's correction to the basis limit and ωB97M-V's solvation. The separate reactants are the cluster alone, and the etchant with its waters, each at 1 mol/L but for water, which is pure.", "Against eight measured equilibria, ωB97M-V's net reactions are 28 kJ/mol (109%) too favourable for the four in which HF replaces a borate's OH, and 6 (47%) off on average for the rest."], "members": [{"member": "SiF₃–OSiH₃", "ωB97M-V": 1.5, "PBE0-D3(BJ)": 1.7, "r²SCAN-D4": 0.1, "LC-ωPBE-D3(BJ)": 3.7, "CCSD(T)": 4.0, "ωB97M-V in C-PCM": 2.2}, {"member": "SiF₃–OSi(OH)₃", "ωB97M-V": -0.7, "PBE0-D3(BJ)": -0.2, "r²SCAN-D4": -0.9, "LC-ωPBE-D3(BJ)": 1.0, "CCSD(T)": 1.4, "ωB97M-V in C-PCM": 0.6}], "agreement": {"margin": 4.0, "all methods": {"on_each_member's_sign": {"agree": 0, "disagree": 0, "too_close_to_tell": 2}, "on_each_pair's_order": {"agree": 0, "disagree": 0, "too_close_to_tell": 1}}, "PBE0-D3(BJ) against ωB97M-V": {"on_each_member's_sign": {"agree": 0, "disagree": 0, "too_close_to_tell": 2}, "on_each_pair's_order": {"agree": 0, "disagree": 0, "too_close_to_tell": 1}, "mean_difference": 0.35, "mean_absolute_difference_as_percent_of_the_mean_size": null, "mean_absolute_difference_in_changes_between_members_as_percent_of_their_mean_size": null}, "r²SCAN-D4 against ωB97M-V": {"on_each_member's_sign": {"agree": 0, "disagree": 0, "too_close_to_tell": 2}, "on_each_pair's_order": {"agree": 0, "disagree": 0, "too_close_to_tell": 1}, "mean_difference": -0.8, "mean_absolute_difference_as_percent_of_the_mean_size": null, "mean_absolute_difference_in_changes_between_members_as_percent_of_their_mean_size": null}, "LC-ωPBE-D3(BJ) against ωB97M-V": {"on_each_member's_sign": {"agree": 0, "disagree": 0, "too_close_to_tell": 2}, "on_each_pair's_order": {"agree": 0, "disagree": 0, "too_close_to_tell": 1}, "mean_difference": 1.95, "mean_absolute_difference_as_percent_of_the_mean_size": null, "mean_absolute_difference_in_changes_between_members_as_percent_of_their_mean_size": null}, "CCSD(T) against ωB97M-V": {"on_each_member's_sign": {"agree": 0, "disagree": 0, "too_close_to_tell": 2}, "on_each_pair's_order": {"agree": 0, "disagree": 0, "too_close_to_tell": 1}, "mean_difference": 2.3, "mean_absolute_difference_as_percent_of_the_mean_size": null, "mean_absolute_difference_in_changes_between_members_as_percent_of_their_mean_size": null}, "ωB97M-V in C-PCM against ωB97M-V": {"on_each_member's_sign": {"agree": 0, "disagree": 0, "too_close_to_tell": 2}, "on_each_pair's_order": {"agree": 0, "disagree": 0, "too_close_to_tell": 1}, "mean_difference": 1.0, "mean_absolute_difference_as_percent_of_the_mean_size": null, "mean_absolute_difference_in_changes_between_members_as_percent_of_their_mean_size": null}}}]}